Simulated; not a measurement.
{"formula": "Pd8BiSb2", "space_group": "P-1", "property": "plasma frequency and Fermi velocity", "method": {"name": "r²SCAN", "program": "The DFT code and BoltzTraP2 26.3.1", "known_error": "In our tests on 28 metals, its plasma frequencies missed the measured ones by 13% in the median and were mostly too high, most of all in the magnets Fe and FeSn, at 1.7 and 2.6 times the measured."}, "notes": ["BoltzTraP2 interpolated the bands from 4999 irreducible k-points. The sums over the Fermi surface are at 300 K, without spin–orbit coupling. The plasma frequency is Drude's, unscreened. All electrons are taken to have one mean free path λ, which isn't calculated. Correlations that make electrons heavier are left out."], "structure": {"cell": {"a": 4.892, "b": 5.773, "c": 7.613, "alpha": 108.57, "beta": 105.94, "gamma": 96.57}, "sites": [["Pd", "2i", 0.1951, 0.9465, 0.3799], ["Pd", "2i", 0.2026, 0.4519, 0.3549], ["Pd", "2i", 0.2722, 0.6272, 0.026], ["Pd", "2i", 0.372, 0.8723, 0.7606], ["Bi", "1a", 0, 0, 0], ["Sb", "2i", 0.2981, 0.3574, 0.6813]], "relaxed_in": "r²SCAN", "starting_structure": "a calculated one from the Alexandria database"}, "values": {"plasma_frequency_eV": 3.83, "rms_fermi_velocity_1e5_m_per_s": 5.95, "resistivity_times_mean_free_path_1e-16_ohm_m2": 20.9, "lowest_plasma_frequency_eV": 3.18, "highest_plasma_frequency_eV": 4.62, "resistivity_times_mean_free_path_along_best_axis_1e-16_ohm_m2": 14.3, "resistivity_times_mean_free_path_along_worst_axis_1e-16_ohm_m2": 30.2}, "ground_state": {"method": "r²SCAN", "program": "dft", "energy_above_hull_meV_per_atom": 11, "magnetic_order": "none"}, "notes_on_the_results": {"notes": ["The plasma frequency is 4.62 eV at 14° from a, 3.54 at 17° from c and 3.18 at 20° from the normal to the ac plane, with a root mean square of 3.83. On their own k-mesh, these sums have 0.28 states per eV and atom at the Fermi level.", "The resistivity times λ is 14.3 × 10⁻¹⁶ Ω m² at 11° from a, 24.6 at 3° from [01−1] and 30.2 at 19° from [111], with a harmonic mean of 20.9."]}, "run_times": {"this_property": ["r²SCAN single point with band energies, 13 runs (11 atoms, 270 k-points): from 24 s (bands at 232 k-points) to 54 s (bands at 833 k-points) on 16 vCPUs, summing to 7.8 min.", "BoltzTraP2, band interpolation and Boltzmann transport, 3 runs (11 atoms): from 5 s (5 bands, 232 irreducible k-points) to 15 s (6 bands, 1,711 irreducible k-points) on 4 vCPUs (AMD EPYC), summing to 25 s.", "BoltzTraP2, band interpolation and Boltzmann transport (11 atoms, 6 bands, 4,999 irreducible k-points): 46 s on 32 vCPUs (Intel Xeon).", "Together these used 2.5 vCPU-hours."]}}